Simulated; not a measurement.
{"formula": "ScMgCo4B4", "space_group": "P4/mmm", "property": "Bader charges", "method": {"name": "r²SCAN, with Bader's analysis of the density", "program": "our DFT code", "known_error": "In our tests on over 100 crystals, our DFT code's and VASP's mean charges of an element differed by 0.01 e in the median, and by about 0.3 e at most, in perchlorates, where our DFT code's match a calculation with all the electrons."}, "notes": ["A Bader charge is not an oxidation state: in a salt it's usually smaller, and in an alloy it also counts how the atoms share the space.", "Our own script averages the atoms' charges, and gives any maximum of the density on a bond between two like atoms of a non-metal or metalloid to those atoms.", "Electrons between the atoms, as in an electride, count as an atom's unless the density has a maximum there.", "The remaining notes are on the crystal's structure and ground state.", "r²SCAN puts the magnetic metals Cr, Fe and Co too low in energy beside many of their compounds, so one that has been made can seem unstable, most of all where that element is among its competing phases."], "structure": {"cell": {"a": 3.456, "c": 8.264}, "sites": [["Sc", "1a", 0, 0, 0], ["Mg", "1d", 0.5, 0.5, 0.5], ["Co", "4i", 0, 0.5, 0.2539], ["B", "2g", 0, 0, 0.3806], ["B", "2h", 0.5, 0.5, 0.1251]], "relaxed_in": "r²SCAN", "starting_structure": "a calculated one, made by putting other elements into a structure from the Materials Project or the Crystallography Open Database and relaxing it with the learned potential PET-OMat"}, "values": {"mean_charges_e": {"Sc": 1.68, "Mg": 1.66, "Co": -0.26, "B": -0.58}, "mean_basin_volumes_Å3": {"Sc": 9.3, "Mg": 5.0, "Co": 11.3, "B": 9.8}}, "ground_state": {"method": "r²SCAN", "program": "our DFT code", "energy_above_hull_meV_per_atom": 21, "magnetic_order": "none"}, "run_times": {"this_property": ["Our DFT code, r²SCAN single point with Bader charges (10 atoms, 864 k-points): 34 s on 4 vCPUs (AMD EPYC)."]}}